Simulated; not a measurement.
{"material": "amorphous Al₆₂Ta₂₃Mg₁₅ oxide", "family": "amorphous high-κ oxides", "design": {"base": "Al", "second": "Mg", "second_percent": 15, "third": "Ta", "third_percent": 23, "fourth": null, "fourth_percent": 0, "nitrogen": 0}, "nominal_atomic_percent": {"Al": 23.35, "Mg": 5.65, "O": 62.34, "Ta": 8.66}, "method": "One cell of this glass, which learned potentials quenched from the melt and DFT then relaxed. One cell's values scatter about the glass's. Springs kept the hot anions from pairing. So fast a quench leaves more disorder than a real glass has, and the composition may really crystallise or unmix. VASP then calculated the cells in r²SCAN+rVV10 at one k-point, without spin. A cell counts as relaxed if no force is over 0.15 eV/Å. A learned potential proposes how the ions follow a strain or a field, and directions in which it slides are pinned. That can leave one cell's modulus a fifth too high. The moduli are Voigt's averages, an upper bound. Neighbours are counted within 1.32 times the cation's usual distance to its three nearest anions, and their means are over the cations. The mean bond length averages each kind of bond's median. The formation energy is from the elements' crystals and molecules, whose runs had their own cutoff and k-meshes, with no correction. The electrons' responses are plain r²SCAN's. The spectrum is of independent electrons on a finer mesh, with the empty bands raised by HSE06's shift. Tauc's line is fitted where α is 30,000 to 200,000 per cm, and no gap is given where it ends well below the cells' lowest transitions. The index is at 633 nm, from ε∞ in a finite field, with that spectrum's dispersion.", "check_against_measurements": {"summary": "Against measurements on dense films and bulk glasses of oxides and oxynitrides, this method's mean error, and its root-mean-square error in a change, were: density 1% low and 5% (45 cases); Young's modulus 18% low and 21% (29 cases); index 1% high and 3% (34 cases); dielectric constant κ 3% low and 37% (76 cases); Tauc gap 13% low and 23% (31 cases, and 1 with no value). Over amorphous materials of all sorts, they were 1% high and 2% for 50 bond lengths, and 1% high and 13% for 53 coordination numbers. No formation energy or thermal conductivity was compared.", "properties": {"density": {"bar": "met", "least_change_taken_as_resolved": "12%"}, "Young's modulus": {"bar": "missed, with an error in a change of 21% (23% among films), against a bar of 11% and 64% for predicting no change", "least_change_taken_as_resolved": "26%"}, "refractive index": {"bar": "missed, with an error in a change of 4.1% among films, against a bar of 3.5% and 19% for predicting no change", "least_change_taken_as_resolved": "7%"}, "dielectric constant κ": {"bar": "missed, with an error in a change of 37% (45% among films), against a bar of 15% and 90% for predicting no change", "least_change_taken_as_resolved": "57%"}, "Tauc gap": {"bar": "missed, with an error in a change of 23%, against a bar of 9% and 39% for predicting no change", "least_change_taken_as_resolved": "26%"}, "mean bond length": {"bar": "missed, with an error in a change of 2.7% among films, against a bar of 2% and 22% for predicting no change", "least_change_taken_as_resolved": "4%"}, "mean coordination number": {"bar": "missed, with an error in a change of 13% (15% among films), against a bar of 10% and 69% for predicting no change", "least_change_taken_as_resolved": "17%"}}}, "atoms_in_the_cell": {"Al": 23, "Mg": 6, "O": 63, "Ta": 9}, "density_g_per_cm3": 5.171, "youngs_modulus_gpa": 154.598, "mean_coordination": 5.316, "mean_bond_length_angstrom": 1.932, "formation_energy_ev_per_atom": -3.146, "static_dielectric_constant": 13.338, "refractive_index": 1.867, "tauc_gap_ev": 4.938, "bulk_modulus_gpa": 129.528, "shear_modulus_gpa": 59.412, "electronic_dielectric_constant": 3.395, "hse06_gap_between_levels_at_gamma_ev": 4.796, "failures": [], "structure_from_the_learned_potential": {"cubic_cell_side_angstrom": 10.34, "positions_angstrom": {"Al": [[2.758, 1.722, 5.371], [3.31, 3.117, 3.195], [6.513, 4.68, 5.107], [4.83, 9.978, 7.345], [3.727, 9.048, 0.055], [8.507, 2.25, 4.695], [5.482, 8.146, 2.03], [2.739, 0.135, 2.259], [8.014, 9.976, 2.656], [8.55, 7.665, 1.186], [9.145, 5.247, 4.399], [8.856, 10.177, 9.412], [1.199, 1.083, 0.04], [2.953, 6.351, 8.702], [3.394, 6.194, 3.208], [7.942, 6.752, 6.85], [3.951, 1.624, 8.809], [5.27, 10.295, 3.943], [5.174, 7.606, 5.246], [1.212, 3.871, 4.856], [5.553, 2.218, 5.856], [6.624, 8.206, 9.171], [0.736, 6.731, 6.49]], "Mg": [[3.619, 4.838, 6.027], [8.964, 6.21, 9.3], [1.76, 9.175, 8.676], [6.497, 1.527, 1.1], [1.644, 3.837, 8.138], [10.333, 0.736, 7.062]], "O": [[4.088, 9.284, 1.83], [7.641, 6.099, 0.8], [7.995, 5.366, 5.8], [3.264, 7.428, 4.482], [0.398, 5.393, 5.31], [5.633, 3.905, 6.697], [7.028, 6.6, 8.405], [8.281, 8.494, 9.86], [4.539, 6.144, 7.959], [7.282, 5.032, 3.463], [1.681, 8.266, 6.962], [2.228, 10.059, 0.521], [7.223, 8.469, 1.987], [7.569, 3.256, 1.325], [9.629, 8.936, 2.034], [6.885, 7.894, 6.038], [2.542, 5.02, 9.871], [9.655, 3.508, 4.263], [10.103, 2.332, 10.248], [2.388, 2.216, 9.585], [1.852, 6.585, 2.216], [5.372, 4.737, 0.019], [8.15, 1.397, 8.766], [1.804, 2.414, 4.011], [5.521, 8.568, 3.842], [5.006, 1.857, 10.239], [1.755, 0.404, 6.128], [9.426, 6.581, 3.273], [6.061, 0.428, 5.565], [4.276, 2.561, 4.7], [2.402, 4.036, 1.672], [4.938, 6.4, 2.265], [8.993, 9.498, 7.469], [10.155, 6.792, 0.661], [1.663, 9.382, 3.306], [8.338, 9.402, 4.406], [2.71, 7.772, 9.62], [6.382, 9.524, 7.996], [5.369, 8.234, 0.03], [2.26, 3.281, 6.304], [10.297, 2.768, 7.493], [3.418, 1.793, 1.94], [7.612, 4.226, 8.636], [0.645, 7.907, 4.899], [3.524, 0.189, 4.299], [8.764, 1.281, 3.257], [10.307, 4.694, 9.462], [4.894, 3.735, 2.158], [6.364, 0.54, 2.743], [8.709, 1.177, 6.008], [2.854, 4.739, 4.091], [0.753, 1.298, 1.805], [4.449, 1.403, 7.1], [3.741, 10.108, 8.803], [0.312, 0.115, 9.107], [8.39, 0.62, 0.887], [6.921, 2.925, 4.924], [2.014, 5.723, 7.348], [10.157, 4.122, 1.78], [9.578, 6.777, 7.462], [4.182, 8.79, 6.257], [4.188, 3.521, 8.68], [5.18, 5.839, 5.15]], "Ta": [[3.82, 3.409, 0.459], [7.748, 9.762, 6.094], [9.512, 2.247, 1.803], [6.55, 4.867, 1.75], [0.951, 5.218, 0.796], [9.063, 3.008, 8.815], [0.482, 7.814, 2.961], [5.72, 4.773, 8.446], [2.343, 9.002, 5.253]]}}, "structure_relaxed_by_dft": {"cubic_cell_side_angstrom": 10.3, "positions_angstrom": {"Al": [[2.754, 1.704, 5.389], [3.311, 3.106, 3.173], [6.487, 4.659, 5.076], [4.857, 9.964, 7.268], [3.714, 9.028, 0.022], [8.396, 2.196, 4.672], [5.452, 8.132, 2.003], [2.684, 0.132, 2.238], [7.958, 9.945, 2.633], [8.531, 7.649, 1.137], [9.067, 5.194, 4.288], [8.764, 10.274, 9.703], [1.153, 1.119, 0.079], [2.951, 6.347, 8.605], [3.377, 6.194, 3.18], [7.935, 6.702, 6.806], [3.934, 1.607, 8.766], [5.219, 10.242, 3.964], [5.133, 7.561, 5.217], [1.404, 3.944, 4.896], [5.511, 2.197, 5.813], [6.612, 8.204, 9.115], [0.706, 6.673, 6.444]], "Mg": [[3.677, 4.855, 6.083], [8.911, 6.062, 9.264], [1.574, 9.059, 8.754], [6.407, 1.645, 1.238], [1.628, 3.816, 8.119], [10.234, 0.668, 7.045]], "O": [[4.033, 9.241, 1.809], [7.643, 6.083, 0.741], [7.986, 5.3, 5.764], [3.263, 7.408, 4.465], [0.331, 5.272, 5.257], [5.654, 3.861, 6.682], [7.001, 6.584, 8.364], [8.238, 8.552, 9.809], [4.522, 6.101, 7.855], [7.232, 5.099, 3.45], [1.654, 8.208, 6.987], [2.18, 10.019, 0.483], [7.19, 8.429, 1.951], [7.608, 3.293, 1.381], [9.595, 8.93, 1.965], [6.84, 7.803, 5.982], [2.58, 4.994, 9.77], [9.399, 3.448, 3.934], [9.995, 2.334, 0.014], [2.366, 2.221, 9.552], [1.854, 6.617, 2.199], [5.361, 4.747, 0.007], [8.117, 1.352, 8.743], [1.772, 2.457, 4.036], [5.483, 8.527, 3.814], [4.993, 1.837, 10.216], [1.721, 0.401, 6.133], [9.38, 6.563, 3.216], [5.988, 0.408, 5.575], [4.249, 2.544, 4.653], [2.511, 4.132, 1.689], [4.926, 6.362, 2.235], [9.15, 9.242, 7.119], [10.139, 6.808, 0.571], [1.619, 9.369, 3.332], [8.294, 9.299, 4.324], [2.687, 7.718, 9.597], [6.414, 9.484, 7.909], [5.346, 8.199, 0.007], [2.338, 3.287, 6.328], [10.299, 2.685, 7.486], [3.36, 1.791, 1.928], [7.635, 4.232, 8.641], [0.657, 7.818, 4.892], [3.478, 0.186, 4.314], [8.768, 1.188, 3.305], [0.034, 4.633, 9.407], [4.967, 3.643, 2.127], [6.314, 0.549, 2.787], [8.596, 1.184, 6.032], [2.886, 4.752, 4.11], [0.745, 1.314, 1.841], [4.356, 1.409, 7.032], [3.797, 10.073, 8.771], [0.201, 0.117, 9.147], [8.265, 0.668, 0.998], [6.834, 2.911, 4.835], [2.012, 5.688, 7.263], [10.25, 4.199, 1.771], [9.551, 6.639, 7.458], [4.157, 8.738, 6.252], [4.222, 3.487, 8.648], [5.162, 5.8, 5.126]], "Ta": [[3.828, 3.399, 0.431], [7.749, 9.649, 6.028], [9.496, 2.358, 1.981], [6.523, 4.9, 1.74], [1.028, 5.275, 0.75], [9.056, 2.965, 8.801], [0.461, 7.819, 2.939], [5.741, 4.77, 8.404], [2.317, 8.962, 5.284]]}}, "run_times": ["melt and quench on the learned potential PET-MAD-S 1.6 (with VASP's single points, to correct its pressure), 6 runs (99 to 101 atoms): 6,150 to 7,235 s each on 4 vCPUs (AMD EPYC).", "r²SCAN+rVV10 relaxation in VASP, 6 runs (99 to 101 atoms): 207 to 767 s each on 16 vCPUs (AMD EPYC).", "r²SCAN response to a field in VASP, 4 runs (99 to 101 atoms): 663 to 1,522 s each on 16 vCPUs (AMD EPYC, Intel Xeon).", "r²SCAN+rVV10 force constants in VASP, 4 runs (99 to 101 atoms): 544 to 740 s each on 16 vCPUs (AMD EPYC).", "r²SCAN+rVV10 elastic constants in VASP, 6 runs (99 to 101 atoms): 588 to 975 s each on 16 vCPUs (AMD EPYC, Intel Xeon).", "HSE06 levels in VASP, 4 runs (99 to 101 atoms): 98 to 183 s each on 16 vCPUs (AMD EPYC).", "r²SCAN optical spectrum in VASP, 4 runs (99 to 101 atoms): 431 to 811 s each on 16 vCPUs (AMD EPYC, Intel Xeon)."]}